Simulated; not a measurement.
{"formula": "Tl2Cu2TeO6", "space_group": "C2/m", "property": "magnetic ground state among collinear orders", "method": {"name": "r²SCAN", "program": "dft", "known_error": "On insulators without a U in our tests, it told rightly whether a magnet has a net moment or is an antiferromagnet in 124 of 135, missed measured ordered moments by 0.4 μB on average, and gave an order to 9 of 22 that really have none. Its competing phases and elements may have used any of our builds. Put on one zero, their energies agreed within 0.13 meV per atom in nine of ten, but about one magnetic run in fifty ended in another state."}, "notes": ["The moments are spins alone, and a site's is that within a sphere whose radius is about 0.4 of its atom's shortest bond.", "A label such as O2 counts that element's sites, in the structure's order.", "The values with spin–orbit coupling rest on a further run, with no atom moved and the spins started along c. All the others leave it out.", "r²SCAN binds monovalent Cu in oxides too weakly against divalent Cu and the metal, by about 0.1 eV for each Cu atom in our test against measurement. So it makes Cu₂O unstable against CuO and Cu, though the real one is stable."], "caution": "Some of these results are doubtful; see the notes after them.", "structure": {"cell": {"a": 5.858, "b": 8.758, "c": 7.054, "beta": 112.79}, "sites": [["Tl", "4g", 0, 0.183, 0], ["Cu", "4h", 0, 0.3339, 0.5], ["Te", "2c", 0, 0, 0.5], ["O", "4i", 0.2565, 0, 0.3769], ["O", "8j", 0.1804, 0.1635, 0.6784]], "relaxed_in": "r²SCAN", "starting_structure": "a calculated one, made by putting other elements into a structure from the Materials Project or the Crystallography Open Database and relaxing it with the learned potential PET-OMat"}, "values": {"magnetic_order": "antiferromagnetic", "kind_of_order_is_decided_in_this_method": true, "net_moment_μB_per_formula_unit": 0.0, "site_moments_μB": {"Cu": [0.64, -0.64], "O2": [0.08, -0.08]}, "with_spin_orbit": {"sizes_of_spin_moments_μB": {"Cu": 0.64}}, "without_it_on_the_same_k_points": {"sizes_of_spin_moments_μB": {"Cu": 0.64}}, "list_of_orders": [{"order": "spins opposed in none of the Cu–Cu pairs at 2.89 Å, half at 3.28 Å, half at 6.67 Å and none at 7.05 Å", "energy_meV_per_magnetic_atom": -15.2}, {"order": "spins opposed in none of the Cu–Cu pairs at 2.89 Å, half at 3.28 Å, half at 6.67 Å and all at 7.05 Å", "energy_meV_per_magnetic_atom": -14.7}, {"order": "the ground state's order (spins opposed in all of the Cu–Cu pairs at 2.89 Å, all at 3.28 Å, all at 6.67 Å and none at 7.05 Å)", "energy_meV_per_magnetic_atom": -14.6}, {"order": "spins opposed in all of the Cu–Cu pairs at 2.89 Å, all at 3.28 Å, none at 6.67 Å and all at 7.05 Å", "energy_meV_per_magnetic_atom": -13.4}, {"order": "parallel spins", "energy_meV_per_magnetic_atom": 0}]}, "ground_state": {"method": "r²SCAN", "program": "dft", "energy_above_hull_meV_per_atom": 54}, "notes_on_the_results": {"notes": ["By their coarse meshes of k-points, the list's energies can be several meV off.", "Spins are opposed in all of the Cu–Cu pairs at 2.91 Å and in all at 3.28 Å. The spins form alternating (110) layers, 1.5 to 3.1 Å apart.", "This is the lowest state found from 13 collinear starts. The list's distances and energies, per Cu, are from rougher runs with fewer k-points, on the structure relaxed from parallel spins. With the two compared states relaxed and with the full k-points, this state lies 15.0 meV per Cu below parallel spins. The order that is lowest in the list has no final run to set against this one, so the pattern of the opposed spins is in doubt. The list leaves out further states, from −11.9 up.", "Without a U, the gap in r²SCAN of a compound with moments on an open d shell can be several times too narrow."]}}